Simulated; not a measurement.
{"property": "binding energies and charge levels of a defect pair", "host": "β-Ga₂O₃", "formula": "Ga2O3", "space_group": "C2/m", "defect": "Fe on a site of Ga next to Ge on a site of Ga", "symbol": "Fe_Ga–Ge_Ga", "method": "The defects' values and the gaps are calculated by DFT, and not measured. The main ones are the hybrid HSE06's, with PBE0's and r²SCAN's beside them where those were obtained. The program is the DFT code, a plane-wave PAW code, at 420 eV, with one mean-value k-point in each supercell. In every functional the cell is held at r²SCAN's lattice, and the host's sites and the distances between them are r²SCAN's. At each charge r²SCAN relaxed many starts in the small cell (sites, bonds made or broken, spins and random moves), and the best of those in the main cell. HSE06 then relaxed the best few at the charges that might be stable, with further starts where a carrier might settle on one atom. PBE0, whose gap is wider, relaxed HSE06's lowest states again. Charged cells have Kumagai and Oba's correction (Phys. Rev. B 89, 195205), by our own code, with the static permittivity. Band edges are the perfect crystal's in the same functional, a hybrid's from a coarse mesh plus r²SCAN's change to a fine one, and they aren't shifted to the measured gap. As a check of the size, r²SCAN's lowest structures were relaxed again in the large cell. There is no spin–orbit coupling, dispersion term or vibrational energy. Each run's spin is collinear and fixed. Open shells with no net spin were tried only on dangling bonds in a covalent crystal, or where some moments had turned over by themselves. Holes on separate anions were mostly tried only with parallel spins, so their net spin is undecided.", "known_error": "Against 60 measured levels of pairs, most of them in Si and none a deep one in an oxide, this method's HSE06 missed by 0.09 eV on average and by at most 0.42, so close levels or spins may be in the wrong order, and 14 of the 60 came out metastable or at or beyond a band's edge. Against 18 measured binding energies HSE06 missed by 0.21 eV on average and by at most 0.74, nearly always binding too strongly. Other functionals' values weren't checked against measurements. Levels in wide-gap oxides and nitrides are probably less sure, since they move with the share of exact exchange. The large cell moved about 95% of r²SCAN's levels and bindings by 0.09 eV or less, though it tends to move a layered host's further. Searching 61 defects again, with three times the random moves, found a lower state in HSE06 for 5 of them, by 0.2 to 0.5 eV, and at 7 of 183 stable charges.", "definitions": "The two parts are nearest neighbours of their kinds of site, and an interstitial lies beside its partner or on an atom beside it. A binding energy is the separate parts' energy less the pair's, so it's positive where they attract. At a fixed charge the parts share it in the cheapest way that their counted states allow, which may leave a hole (h⁺) or an electron (e⁻) to the crystal. At a given Fermi level each has its own stable charge, and electrons come and go at that level. A neutral defect is the lowest of its neutral state and its charged ones with their carriers given to the crystal, at the band's edge or self-trapped. Each charge has the lowest sites, shape and spin that were found for it, so a level may join states on unlike sites. Levels are thermodynamic. Stable charges, structures and unlabelled values are HSE06's. A level at or just beyond an edge is of a localised state, and may lie inside the real gap, above all where HSE06's is too narrow. Another functional's values are for the same charges, from its own valence band, and may lie outside its own gap. They're left out where no such state was obtained in it, or its lowest isn't counted. A state isn't counted if a carrier has over 30% of its weight spread on the far half of the atoms, so shallow, hydrogen-like levels are missing, and such a donor or acceptor shows as charged across the gap. Nor is one in which the host breaks down at an extreme charge, by joining its anions with more holes than the parts bring or by further atoms leaving their sites, though most that have a milder charge's shape do count, as do most pairs with v_O at +2. Such states weren't searched in full. A state's energy is its cell's less the perfect cell's, with its electrons exchanged at the valence band's top and no reservoir for its atoms. Its nearest atoms are in Å from its middle. An atom's moment is the spin in its share of the cell, which can be a neighbour's dangling bond's. A small v is a vacancy.", "notes_with_values_in_HSE06_unless_they_name_another_method": ["Some of these results are doubtful; see the notes after them."], "band_gap_eV": {"HSE06": 4.18, "PBE0": 4.9, "r2SCAN": 3.03}, "binding_energies": {"at_fixed_charge": [{"reaction": "Fe_Ga(+1) + Ge_Ga(+1) → Fe_Ga–Ge_Ga(+2)", "binding_eV": {"HSE06": -0.26, "PBE0": -0.26, "r2SCAN": -0.34, "r2SCAN_in_the_large_cell": -0.33}}, {"reaction": "Fe_Ga(0) + Ge_Ga(+1) → Fe_Ga–Ge_Ga(+1)", "binding_eV": {"HSE06": 0.02, "PBE0": 0.02, "r2SCAN": 0.03, "r2SCAN_in_the_large_cell": 0.03}}, {"reaction": "Fe_Ga(-1) + Ge_Ga(+1) → Fe_Ga–Ge_Ga(0)", "binding_eV": {"HSE06": 0.49, "PBE0": 0.48, "r2SCAN": 0.46, "r2SCAN_in_the_large_cell": 0.44}}], "by_fermi_level_in_HSE06": [{"fermi_level": "the host's own trapped hole's", "reaction": "Fe_Ga(+1) + Ge_Ga(+1) → Fe_Ga–Ge_Ga(+2)", "binding_eV": {"HSE06": -0.26}}, {"fermi_level": "mid-gap", "reaction": "Fe_Ga(0) + Ge_Ga(+1) → Fe_Ga–Ge_Ga(+1)", "binding_eV": {"HSE06": 0.02}}, {"fermi_level": "the conduction band's bottom", "reaction": "Fe_Ga(-1) + Ge_Ga(+1) → Fe_Ga–Ge_Ga(0)", "binding_eV": {"HSE06": 0.49}}], "between_neutral_defects_in_HSE06": {"binding_eV": {"HSE06": 0.87}, "with_their_carriers_in_the_crystal": ["Ge_Ga(+1)"]}}, "stable_charges_in_HSE06": [2, 1, 0], "charge_transition_levels": [{"transition": "(+2/+1)", "above_valence_band_eV": {"HSE06": 0.36, "PBE0": 0.74, "r2SCAN": 0.21, "r2SCAN_in_the_large_cell": 0.22}, "below_conduction_band_in_HSE06_eV": 3.82}, {"transition": "(+1/0)", "above_valence_band_eV": {"HSE06": 3.33, "PBE0": 3.71, "r2SCAN": 2.77, "r2SCAN_in_the_large_cell": 2.78}, "below_conduction_band_in_HSE06_eV": 0.85}], "parts_alone": {"Fe_Ga": {"stable_charges_in_HSE06": [1, 0, -1], "charge_transition_levels": [{"transition": "(+1/0)", "above_valence_band_eV": {"HSE06": 0.64, "PBE0": 1.02, "r2SCAN": 0.58, "r2SCAN_in_the_large_cell": 0.58}, "below_conduction_band_in_HSE06_eV": 3.54}, {"transition": "(0/-1)", "above_valence_band_eV": {"HSE06": 3.79, "PBE0": 4.17, "r2SCAN": 3.19, "r2SCAN_in_the_large_cell": 3.18}, "below_conduction_band_in_HSE06_eV": 0.39}]}, "Ge_Ga": {"stable_charges_in_HSE06": [1], "charge_transition_levels": []}}, "states": [{"method": "HSE06", "charge": 2, "stable_for_fermi_levels_eV": [0.0, 0.36], "net_spin_μB": 4, "structure": "One Fe lies on a 6-fold site of Ga, with 6 O at 1.83 to 2.25 Å. One Ge lies on a 4-fold site of Ga, with 4 O at 1.75 to 1.77 Å. Those two atoms are 3.53 Å apart. Its largest moments, in μB, are 3.60 on Fe and 0.21 on O.", "energy_eV": {"HSE06": -1209.841}, "of_which_Kumagai_Oba_correction_eV": 0.647, "nearest_atoms": ["Fe 0.76 -0.80 -1.38", "Ge -0.76 0.80 1.38", "O -0.30 0.78 3.07", "O -1.70 2.25 1.09", "O -1.68 -0.66 1.06", "O 0.54 0.82 0.17", "O 1.02 0.67 -2.44", "O -1.09 -0.76 -1.66", "O 2.55 -0.72 -0.75", "O 1.09 -2.30 -2.55", "O 0.58 -2.17 0.00"], "next_state_found": {"method": "HSE06", "higher_by_eV": {"HSE06": 0.03}, "net_spin_μB": 4, "structure": "One Fe lies on a 6-fold site of Ga, with 6 O at 1.85 to 2.15 Å. One Ge lies on a 4-fold site of Ga, with 4 O at 1.75 to 1.77 Å. Those two atoms are 3.39 Å apart. Its largest moments, in μB, are 3.64 on Fe and 0.17 on O."}}, {"method": "HSE06", "charge": 1, "stable_for_fermi_levels_eV": [0.36, 3.33], "net_spin_μB": 5, "structure": "One Fe lies on a 6-fold site of Ga, with 6 O at 1.93 to 2.22 Å. One Ge lies on a 4-fold site of Ga, with 4 O at 1.75 to 1.77 Å. Those two atoms are 3.51 Å apart. Its largest moments, in μB, are 4.29 on Fe, 0.16 on O, 0.14 on O and 0.11 on O.", "energy_eV": {"HSE06": -1209.481}, "of_which_Kumagai_Oba_correction_eV": 0.183, "nearest_atoms": ["Fe 0.75 -0.78 -1.38", "Ge -0.75 0.78 1.38", "O -0.30 0.78 3.08", "O -1.69 2.24 1.11", "O -1.68 -0.69 1.10", "O 0.54 0.79 0.17", "O 1.10 -2.30 -2.52", "O 1.07 0.80 -2.48", "O -1.19 -0.75 -1.66", "O 2.65 -0.72 -0.63", "O 0.59 -2.28 0.08"], "next_state_found": {"method": "HSE06", "higher_by_eV": {"HSE06": 0.13}, "net_spin_μB": 5, "structure": "One Fe lies on a 6-fold site of Ga, with 6 O at 1.93 to 2.18 Å. One Ge lies on a 6-fold site of Ga, with 6 O at 1.87 to 1.98 Å. Those two atoms are 3.14 Å apart. Its largest moments, in μB, are 4.29 on Fe, 0.15 on O, 0.14 on O and 0.12 on O."}}, {"method": "HSE06", "charge": 0, "stable_for_fermi_levels_eV": [3.33, 4.18], "net_spin_μB": 4, "structure": "One Fe lies on a 6-fold site of Ga, with 6 O at 1.99 to 2.20 Å. One Ge lies on a 4-fold site of Ga, with 4 O at 1.73 to 1.78 Å. Those two atoms are 3.31 Å apart. Its largest moments, in μB, are 3.68 on Fe.", "energy_eV": {"HSE06": -1206.148}, "of_which_Kumagai_Oba_correction_eV": 0, "nearest_atoms": ["Fe 0.05 0.78 1.46", "Ge -0.05 -0.78 -1.46", "O 0.45 -0.88 0.19", "O -0.98 0.70 -1.72", "O -1.01 -2.23 -1.77", "O 1.23 -0.76 -2.70", "O -1.91 0.75 1.10", "O 0.48 2.40 0.26", "O 2.00 0.75 2.19", "O -0.09 2.41 2.92", "O -0.09 -0.89 2.89"], "next_state_found": {"method": "HSE06", "higher_by_eV": {"HSE06": 0.05}, "net_spin_μB": 4, "structure": "One Fe lies on a 6-fold site of Ga, with 6 O at 1.99 to 2.24 Å. One Ge lies on a 6-fold site of Ga, with 6 O at 1.82 to 1.99 Å. Those two atoms are 3.07 Å apart. Its largest moments, in μB, are 3.68 on Fe."}}], "search": {"charges_tried": [-1, 0, 1, 2, 3, 4], "r2SCAN_relaxations_in_the_small_cell": 340, "r2SCAN_relaxations_in_the_main_cell": 34, "HSE06_relaxations": 17}, "host_crystal": {"lattice": "relaxed in r²SCAN", "primitive_cell_Å": ["0.0000 3.0389 0.0000", "-1.3883 0.0000 5.6397", "6.1273 -1.5195 0.0024"], "atoms_Å": ["Ga 0.7000 0.0000 1.6630", "Ga 4.0390 1.5195 3.9792", "Ga 3.9246 0.0000 1.0480", "Ga 0.8144 1.5195 4.5941", "O 1.1667 0.0000 3.4363", "O 3.5723 1.5195 2.2059", "O 2.0360 0.0000 0.3591", "O 2.7030 1.5195 5.2830", "O 5.0319 0.0000 4.2674", "O -0.2929 1.5195 1.3748"], "static_permittivity_in_r2SCAN_xx_yy_zz": [10.2, 10.4, 12.2], "supercells": {"small": {"atoms": 80, "nearest_image_Å": 9.5}, "main": {"atoms": 170, "nearest_image_Å": 12.6, "matrix": [[-2, -2, -1], [-4, 1, 0], [1, -1, -2]], "k_point": [0.23, -0.188, -0.083]}, "large": {"atoms": 340, "nearest_image_Å": 16.3}}}, "notes_on_the_results": {"notes_with_values_in_HSE06_unless_they_name_another_method": ["Fe_Ga(+1) has another spin within 0.1 eV, so its spin is undecided.", "In HSE06 the host traps a hole by itself, 0.24 eV from the band's edge, so a further one that a defect holds no more than 0.05 eV deeper isn't counted."]}, "run_times": ["search of many r²SCAN relaxations, four at a time, in the small cell, 9 runs (80 atoms): 749 to 2,982 s each on 16 vCPUs (AMD EPYC).", "r²SCAN relaxation, in the main cell, 36 runs: 52 to 443 s each on 8 vCPUs (AMD EPYC, Intel Xeon).", "HSE06 band edges, in the primitive cell (10 atoms): 16 s on 32 vCPUs (AMD EPYC).", "r²SCAN band edges, in the primitive cell, 2 runs (10 atoms): 4 to 44 s each on 32 vCPUs (AMD EPYC).", "HSE06 relaxation, in the main cell, 18 runs: 7 to 20 s each on one H100.", "r²SCAN relaxation, in the large cell: 58 s on 32 vCPUs (AMD EPYC).", "r²SCAN relaxation, in the large cell, 3 runs: 9 to 11 s each on one H100.", "PBE0 relaxation, in the main cell, 4 runs: 7 to 14 s each on one H100.", "PBE0 band edges, in the primitive cell (10 atoms): 13 s on 32 vCPUs (AMD EPYC)."]}